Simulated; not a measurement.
{"formula": "CuNi3Pd2Te8", "space_group": "R3m", "property": "band gap", "method": {"name": "HSE06, without phonons or spin–orbit coupling", "program": "dft", "known_error": "In our tests HSE06 left no gap in two magnets that are measured to have one of about 1 eV or more."}, "notes": ["The calculation keeps the crystal's symmetry, so it could miss a gap that needs orbitals or charges to order, or atoms to pair."], "caution": "Some of these results are doubtful; see the notes after them.", "values": {"band_gap_eV": 0.0, "sizes_of_the_largest_moments_within_atomic_spheres_μB": {"Ni": 0.9}}, "structure": {"cell": {"a": 7.691, "c": 19.213}, "sites": [["Cu", "3a", 0, 0, 0], ["Ni", "9b", 0.1666, 0.8334, 0.2064], ["Pd", "3a", 0, 0, 0.373], ["Pd", "3a", 0, 0, 0.7456], ["Te", "3a", 0, 0, 0.1337], ["Te", "3a", 0, 0, 0.6096], ["Te", "9b", 0.1523, 0.8477, 0.4639], ["Te", "9b", 0.1778, 0.8222, 0.9496]], "relaxed_in": "r²SCAN", "starting_structure": "a calculated one from the Alexandria database"}, "ground_state": {"method": "r²SCAN", "program": "dft", "energy_above_hull_meV_per_atom": 12, "band_gap_eV": 0.0, "band_gap_with_spin_orbit_eV": 0.0, "magnetic_order": "ferrimagnetic", "kind_of_order_is_decided_in_this_method": false}, "notes_on_the_results": {"notes": ["Neither spin has a gap at the Fermi level in HSE06.", "HSE06's run for the gap ends with other moments than the ground state's: the net moment per formula unit goes from 0.29 to 0.64 μB.", "The remaining notes are on the crystal's structure and ground state.", "The magnetic order is undecided, since the lowest states are too close to rank with confidence. DFT often gives a metal weak moments that the real one lacks, so this one's may not be real."]}, "run_times": {"this_property": ["HSE06 single point with band energies, 2 runs (14 atoms, 4×4×4 k-mesh, bands at 5 k-points, spin-polarised): 1.8 to 5.0 min each on 32 vCPUs.", "PBEsol+U single point (14 atoms, 2×2×2 k-mesh, spin-polarised): 58 s on 4 vCPUs (Intel Xeon).", "PBEsol+U search for the lowest filling of the orbitals (14 atoms, 2×2×2 k-mesh, spin-polarised, light settings): 37 s on 4 vCPUs (Intel Xeon).", "PBEsol+U single point, 5 runs (14 atoms, 2×2×2 k-mesh, spin-polarised): 12 to 16 s each on 4 vCPUs (Intel Xeon), summing to 75 s.", "Together these used 3.8 vCPU-hours."]}}